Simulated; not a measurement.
{"formula": "Ta5NbIr2", "space_group": "P-4m2", "property": "electric field gradients and quadrupole couplings", "method": {"name": "r²SCAN", "program": "dft", "known_error": "These runs use's own PAW data, which differ from the ground state's."}, "notes": ["The gradients are for atoms at rest. Vzz is the tensor's principal value of largest size. A coupling is the size of eQVzz/h, for the isotope's tabulated quadrupole moment Q (Stone, IAEA, INDC(NDS)-0833, 2021). A site's number counts its element's sites in the structure's order.", "Spin–orbit coupling is left out, which can move the gradients at and beside Ta and Ir. In our tests it moved some heavy elements' by next to nothing, and Bi's in Bi₂Se₃ by over half."], "caution": "Some of these results are doubtful; see the notes after them.", "structure": {"cell": {"a": 5.149, "c": 5.126}, "sites": [["Ta", "1a", 0, 0, 0], ["Ta", "4k", 0.2503, 0.5, 0.2497], ["Nb", "1d", 0, 0, 0.5], ["Ir", "2g", 0, 0.5, 0.7516]], "relaxed_in": "r²SCAN", "starting_structure": "a calculated one from the Open Quantum Materials Database"}, "values": {"sites": {"Ta1": {"Vzz_1e21_V_per_m2": 16.6, "asymmetry": 0.0, "isotope": "181Ta", "quadrupole_coupling_size_MHz": 1272, "highest_NQR_line_MHz": 273}, "Ta2": {"Vzz_1e21_V_per_m2": 12.9, "asymmetry": 0.22, "isotope": "181Ta", "quadrupole_coupling_size_MHz": 991, "highest_NQR_line_MHz": 211}, "Nb": {"Vzz_1e21_V_per_m2": 7.98, "asymmetry": 0.0, "isotope": "93Nb", "quadrupole_coupling_size_MHz": 61.7, "highest_NQR_line_MHz": 10.3}, "Ir": {"Vzz_1e21_V_per_m2": 2.09, "asymmetry": 0.73, "Vzz_axis": "at right angles to c", "isotope": "191Ir", "quadrupole_coupling_size_MHz": 41.2, "highest_NQR_line_MHz": 22.4}}}, "ground_state": {"method": "r²SCAN", "program": "dft", "energy_above_hull_meV_per_atom": 0, "magnetic_order": "none"}, "notes_on_the_results": {"notes": ["By Löwdin's projections in the DFT code, Ir's d orbitals hold 7.79 electrons, and dxy + dx²−y² − (dxz + dyz)/2 − dz² is 0.00, with z along the axis of Vzz. These counts move charge from anions to cations, so they compare only between sites with like neighbours, and to about 0.03 electron. A positive imbalance makes Vzz more positive, but uneven p orbitals, which aren't counted, often outweigh it.", "The gradient at Ir is less sure than the known error says.", "At Ta1, Ta2 and Nb, a coarser mesh of k-points may change the gradient by up to a quarter, or by 0.04 × 10²¹ V/m² where it is small."]}, "run_times": {"this_property": ["r²SCAN single point with electric field gradients (8 atoms, 2,816 k-points): 2.5 min on 4 vCPUs (Intel Xeon).", "r²SCAN single point with electric field gradients on a coarser k-mesh as a check (8 atoms, 1,372 k-points): 1.7 min on 4 vCPUs (Intel Xeon).", "r²SCAN single point (8 atoms, 640 k-points): 29 s on 4 vCPUs (AMD EPYC).", "Together these used 19 vCPU-minutes."]}}